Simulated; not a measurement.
{"formula": "NaMgCuH4", "space_group": "P2_1/m", "property": "Bader charges", "method": {"name": "r²SCAN, with Bader's analysis of the density", "program": "our DFT code", "known_error": "In our tests on over 100 crystals, our DFT code's and VASP's mean charges of an element differed by 0.01 e in the median, and by about 0.3 e at most, in perchlorates, where our DFT code's match a calculation with all the electrons."}, "notes": ["A Bader charge is not an oxidation state: in a salt it's usually smaller, and in an alloy it also counts how the atoms share the space.", "Our own script averages the atoms' charges, and gives any maximum of the density on a bond between two like atoms of a non-metal or metalloid to those atoms.", "The remaining notes are on the crystal's structure and ground state.", "The gap in r²SCAN is typically 20 to 30% too narrow, by our tests."], "values": {"mean_charges_e": {"Na": 0.85, "Mg": 1.68, "Cu": -0.08, "H": -0.61}, "mean_basin_volumes_Å3": {"Na": 9.9, "Mg": 5.9, "Cu": 16.3, "H": 10.8}}, "structure": {"cell": {"a": 4.839, "b": 4.989, "c": 6.537, "beta": 107.16}, "sites": [["Na", "2e", 0.2179, 0.25, 0.4326], ["Mg", "2e", 0.2727, 0.25, 0.9672], ["Cu", "2e", 0.7151, 0.25, 0.8193], ["H", "2e", 0.9048, 0.25, 0.0642], ["H", "2e", 0.9335, 0.25, 0.6757], ["H", "4f", 0.4939, 0.0029, 0.2197]], "relaxed_in": "r²SCAN", "starting_structure": "a calculated one from the Alexandria database"}, "ground_state": {"method": "r²SCAN", "program": "our DFT code", "energy_above_hull_meV_per_atom": 12, "magnetic_order": "none"}, "run_times": {"this_property": ["Our DFT code, r²SCAN single point with Bader charges (14 atoms, 240 k-points): 25 s on 4 vCPUs (Intel Xeon)."]}}